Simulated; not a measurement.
{"formula": "Y2MgVO6", "space_group": "C2/m", "property": "band gap and magnetic moments under pressure", "method": {"name": "r²SCAN+U (U = 1 eV on V), from cells of slightly less and more volume with the shape and atoms relaxed, at 0 K", "program": "dft", "known_error": "In our tests of r²SCAN on nine mostly stiff crystals without moments, the gap's dE/d ln V was on average 1.0 eV from the measured one and its dE/dP 7 meV per GPa, though a soft crystal's error per GPa can be many times that, and those tests say nothing of a magnet's slopes."}, "notes": ["The remaining notes are on the crystal's structure and ground state.", "r²SCAN+U can choose the wrong magnetic order, or give one to a crystal that really has none.", "A U can give moments to a compound with one d electron that really has none, as it does the metal SrVO₃, and VO₂, whose ions really pair."], "values": {"gap_slope_with_pressure_meV_per_GPa": -7.7, "gap_slope_with_log_volume_eV": 1.19, "least_direct_gap_slope_with_log_volume_eV": 1.33, "log_moment_slope_with_log_volume": 0.38, "hydrostatic_bulk_modulus_GPa": 155}, "structure": {"cell": {"a": 9.347, "b": 5.411, "c": 5.407, "beta": 125.19}, "sites": [["Y", "4i", 0.2503, 0, 0.7779], ["Mg", "2a", 0, 0, 0], ["V", "2d", 0, 0.5, 0.5], ["O", "4i", 0.2658, 0, 0.3783], ["O", "8j", 0.065, 0.2533, 0.8106]], "relaxed_in": "r²SCAN+U (U = 1 eV on V)", "starting_structure": "a calculated one from the Alexandria database"}, "ground_state": {"method": "r²SCAN+U", "program": "dft", "energy_above_hull_meV_per_atom": 58, "band_gap_eV": 1.36, "magnetic_order": "antiferromagnetic"}, "notes_on_the_results": {"notes": ["With 2% less and more volume (steps of 0.02 in ln V), and the shape and atoms relaxed, in the same magnetic order, the pressure changes by +3.28 and −2.94 GPa, which is a bulk modulus of 155 GPa. Each 1% of volume changes a by 0.39%, b by 0.36% and c by 0.17%, and the angles too.", "The r²SCAN+U gap changes by −22 meV when squeezed and by +26 meV when stretched, so dE/d ln V is 1.19 eV and dE/dP is −7.7 meV per GPa.", "The least direct gap changes by −25 meV when squeezed and by +28 meV when stretched, so its dE/d ln V is 1.33 eV and its dE/dP is −8.6 meV per GPa.", "The integral of the spin density's size, which is 0.12 μB per atom, changes by −0.72% when squeezed and by +0.78% when stretched, so d ln m/d ln V is 0.38."]}, "run_times": {"this_property": ["r²SCAN+U relaxation in a fixed cell, 9 runs (20 atoms, 192 k-points, spin-polarised): from 28 s (2 steps) to 2.4 min (5 steps) on 16 vCPUs, summing to 11 min.", "r²SCAN+U single point with band energies, 3 runs (20 atoms, 192 k-points, spin-polarised): from 23 s (bands at 100 k-points) to 30 s (bands at 94 k-points) on 16 vCPUs (AMD EPYC), summing to 82 s.", "Together these used 3.4 vCPU-hours."]}}